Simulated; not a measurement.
{"formula": "RbH2PO4·H2O", "space_group": "P2_1/c", "property": "relaxed structure and formation energy", "method": {"name": "r²SCAN", "program": "dft", "known_error": "On oxides and halides in our tests, it missed measured formation enthalpies by 0.07 eV per atom and volumes by 1% on average. Its competing phases and elements may have used one too. Put on one zero, their energies agreed within 0.13 meV per atom in nine of ten, but about one magnetic run in fifty ended in another state."}, "notes": ["A learned potential took the relaxation's first steps, and DFT finished it. No distortion of lower symmetry was looked for, except any that an order of spins or orbitals brings, so the crystal may be unstable against one.", "The hull is built from a list of measured and predicted phases of these elements, in the same method. Most of those were relaxed by a learned potential and then loosely by DFT, which in a few left the potential's cell as it was.", "The formation energy leaves out zero-point energy, which matters with so much hydrogen.", "A label such as H1 counts that element's sites, in the structure's order.", "The formation energy is relative to bcc Rb, H₂ molecules, black P (measured enthalpies usually start from red P or else from white P, which lies higher) and O₂ molecules.", "Our list of phases has no other structure of this formula, so none was compared.", "The gap in r²SCAN is typically 20 to 30% too narrow, by our tests."], "values": {"formation_energy_eV_per_atom": -1.705, "energy_above_hull_meV_per_atom": 5, "cohesive_energy_eV_per_atom": 4.22, "band_gap_eV": 6.03, "gap_is_direct": false, "least_direct_gap_eV": 6.07, "density_g_per_cm3": 2.62, "volume_Å3_per_atom": 11.56, "magnetic_order": "none", "dimensions_of_bonding": 3, "is_polar": false, "nearest_neighbours_Å": {"H–O": 0.97, "P–O": 1.5, "Rb–O": 2.87}, "neighbours": {"Rb": "9 O at 2.87 to 3.47 Å [1 more O at 3.66 Å]", "H1, H3 and H4": "1 O at 0.98 to 1.00 Å, facing 1 O at 1.62 to 1.72 Å (O–H···O 168 to 174°)", "H2": "1 O at 0.97 Å, facing 1 O at 2.03 Å (O–H···O 152°)", "P": "4 O at 1.50 to 1.59 Å", "O1": "2 H at 0.97 and 0.98 Å (107° apart) and 3 Rb (1 at 2.87, 1 at 3.05 and 1 at 3.47 Å, the nearest two 92° apart)", "O2": "1 P at 1.50 Å and 2 Rb at 2.87 and 3.11 Å", "O3": "1 H at 1.00 Å, 1 P at 1.58 Å and 1 Rb at 3.06 Å", "O4": "1 P at 1.52 Å and 1 Rb at 3.20 Å", "O5": "1 H at 1.00 Å, 1 P at 1.59 Å and 2 Rb at 3.11 and 3.13 Å"}, "shortest_distances_of_other_pairs_Å": {"Rb–P": 3.8}, "lowest_mixture_of_other_formulas": [{"formula": "RbH2PO4", "space_group": "Fdd2", "share_of_atoms": 0.727, "formation_energy_eV_per_atom": -1.96, "structure_is_from": "the Materials Project"}, {"formula": "H2O", "space_group": "Cmc2_1", "share_of_atoms": 0.273, "formation_energy_eV_per_atom": -1.045, "structure_is_from": "the Materials Project"}], "energy_above_that_mixture_meV_per_atom": 5}, "structure": {"cell": {"a": 7.151, "b": 7.762, "c": 9.453, "beta": 104.15}, "sites": [["Rb", "4e", 0.1779, 0.2232, 0.0396], ["H", "4e", 0.0642, 0.5162, 0.2148], ["H", "4e", 0.1214, 0.5862, 0.7765], ["H", "4e", 0.3606, 0.6798, 0.4452], ["H", "4e", 0.4261, 0.5061, 0.8305], ["P", "4e", 0.3667, 0.7091, 0.1536], ["O", "4e", 0.0062, 0.5329, 0.7175], ["O", "4e", 0.2035, 0.5855, 0.1018], ["O", "4e", 0.3585, 0.6352, 0.5441], ["O", "4e", 0.3786, 0.7083, 0.8018], ["O", "4e", 0.432, 0.1219, 0.3449]], "relaxed_in": "r²SCAN", "before_relaxation": {"source": "a calculated one from the Materials Project", "space_group": "P2_1/c", "cell": {"a": 7.341, "b": 7.829, "c": 9.576, "beta": 104.07}, "sites": [["Rb", "4e", 0.18, 0.2243, 0.0355], ["H", "4e", 0.0678, 0.5195, 0.2187], ["H", "4e", 0.1186, 0.5813, 0.7746], ["H", "4e", 0.36, 0.6776, 0.4487], ["H", "4e", 0.426, 0.5018, 0.8309], ["P", "4e", 0.3656, 0.711, 0.1577], ["O", "4e", 0.0073, 0.5247, 0.7153], ["O", "4e", 0.2064, 0.5856, 0.1091], ["O", "4e", 0.3549, 0.6341, 0.547], ["O", "4e", 0.3769, 0.7047, 0.8044], ["O", "4e", 0.435, 0.1271, 0.3413]]}}, "notes_on_the_results": {"notes": ["The relaxed crystal is itself among the listed phases, one from the Materials Project, and the Materials Project or the COD lists a sample in its space group.", "No moments survive from a start with parallel spins.", "The band gap is indirect, from the zone-boundary point k = (0.5, 0, 0) to Γ. The least direct gap lies at Γ. Here k is in the reciprocal axes of the conventional cell."]}, "run_times": {"relaxation_and_ground_state": ["The learned potential PET-MAD, first guess at the structure, which DFT may not use (44 atoms): 22 s on 4 vCPUs (AMD EPYC).", "r²SCAN single point, 2 runs (44 atoms): 13 s (24 k-points, spin-polarised) and 15 s (72 k-points) on 16 vCPUs (AMD EPYC).", "r²SCAN relaxation (44 atoms, 24 k-points, 8 steps): 18 s on 16 vCPUs (AMD EPYC).", "r²SCAN single point with band energies, 2 runs (44 atoms, 24 k-points): 11 s (bands at 19 k-points) and 19 s (bands at 74 k-points) on 16 vCPUs (AMD EPYC).", "Together these used 22 vCPU-minutes."]}}